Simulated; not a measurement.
{"formula": "C3H5ClCu2N4S", "space_group": "C2/c", "property": "relaxed structure and formation energy", "method": {"name": "r²SCAN+rVV10", "program": "dft", "known_error": "On molecular and organic crystals with hydrogen in our tests, none with a Hubbard U, it put 14 formation energies 0.1 eV per atom below their measured enthalpies, and made volumes 5% too small, on average. Its competing phases and elements may have used any of our builds. Put on one zero, their energies agreed within 0.13 meV per atom in nine of ten, but about one magnetic run in fifty ended in another state."}, "notes": ["The hull is built from a list of measured and predicted phases of these elements, in the same method. Most of those were relaxed by a learned potential and then loosely by DFT, which in a few left the potential's cell as it was.", "In our tests the cohesive energies of 22 transition metals missed by 0.4 eV per atom on average, and a compound carries its elements' errors in proportion.", "The formation energy leaves out zero-point energy, which matters with so much hydrogen.", "An organic compound can lie far above the hull and still keep, since its bonds change only over high barriers.", "The groups are judged by their atoms' distances, and leave out bonds to metals.", "A label such as Cu1 counts that element's sites, in the structure's order.", "The formation energy is relative to fcc Cu, graphite, N₂ molecules, H₂ molecules, orthorhombic S₈ and Cl₂ molecules.", "Our list of phases has no other structure of this formula, so none was compared.", "r²SCAN binds monovalent Cu in halides too weakly against divalent Cu and the metal, by 0.3 to 0.5 eV for each Cu atom in our tests against measurement. So it makes the real CuCl, CuBr and CuI unstable, and halides with less Cu too stable.", "r²SCAN+rVV10 puts Cu's and Ag's filled d levels too high, so such a compound's gap is typically 0.6 to 1.1 eV too narrow, and can close."], "values": {"formation_energy_eV_per_atom": -0.049, "energy_above_hull_meV_per_atom": 300, "cohesive_energy_eV_per_atom": 4.21, "band_gap_eV": 2.34, "gap_is_direct": false, "least_direct_gap_eV": 2.37, "density_g_per_cm3": 2.56, "volume_Å3_per_atom": 11.85, "magnetic_order": "none", "covalent_groups_of_non_metals_per_formula_unit": {"C3H5N4S": 1}, "dimensions_of_bonding": 3, "is_polar": false, "nearest_neighbours_Å": {"C–H": 1.09, "N–N": 1.31, "C–N": 1.34, "C–S": 1.74, "Cu–N": 1.96, "Cu–Cl": 2.33}, "neighbours": {"Cu1": "2 N at 1.96 and 1.97 Å (111° apart) and 2 Cl at 2.37 and 2.43 Å [CuN₂Cl₂, with angles of 92 to 128°]", "Cu2": "2 N at 1.99 and 2.00 Å (104° apart), 1 S at 2.23 Å and 1 Cl at 2.33 Å [CuN₂SCl tetrahedron, angles 99 to 123°]", "C1": "2 H at 1.09 Å (108° apart), 1 C at 1.51 Å and 1 S at 1.83 Å (C–C–S 112°)", "C2": "3 H at 1.09 Å and 1 C at 1.51 Å", "C3": "2 N at 1.34 Å (111° apart) and 1 S at 1.74 Å", "N1 and N2": "2 N at 1.31 to 1.35 Å (109 to 110° apart) and 1 Cu at 1.97 to 2.00 Å", "N3 and N4": "1 C at 1.34 Å, 1 N at 1.34 to 1.35 Å (C–N–N 105°) and 1 Cu at 1.96 to 1.99 Å", "H1, H2, H3, H4 and H5": "1 C at 1.09 Å", "S": "2 C at 1.74 and 1.83 Å (99° apart) and 1 Cu at 2.23 Å", "Cl": "3 Cu (1 at 2.33, 1 at 2.37 and 1 at 2.43 Å)"}, "shortest_distances_of_other_pairs_Å": {"Cu–Cu": 3.34}, "lowest_mixture_of_other_formulas": [{"formula": "NH4Cl", "space_group": "P-43m", "share_of_atoms": 0.375, "formation_energy_eV_per_atom": -0.706, "structure_is_from": "the Materials Project"}, {"formula": "Cu3S2", "space_group": "P-42_1m", "share_of_atoms": 0.156, "formation_energy_eV_per_atom": -0.267, "structure_is_by_analogy": true}, {"formula": "C3H6N6", "space_group": "P2_1/c", "share_of_atoms": 0.156, "formation_energy_eV_per_atom": -0.23}, {"formula": "C", "share_of_atoms": 0.156}, {"formula": "N2", "space_group": "P4_2/mnm", "share_of_atoms": 0.125, "formation_energy_eV_per_atom": -0.047, "structure_is_from": "the Materials Project"}, {"formula": "Cu", "share_of_atoms": 0.031}], "energy_above_that_mixture_meV_per_atom": 300}, "measured": ["Measured at an unlisted temperature: a = 11.180 Å, b = 8.444 Å, c = 17.314 Å and β = 103.16° (Liu et al., CrystEngComm, 2015; COD 7219215). The relaxed volume is 4.7% smaller. In the measured cell, the relaxed fractional coordinates put every atom but H within 0.10 Å of its measured place, and every H within 0.24 Å. A measured place of H is often rough, above all where it was found with X-rays, which hardly see H and put it too near the atom that it is bonded to.", "Measured: volume 12.43 Å³/atom (296 K, diffraction)."], "structure": {"cell": {"a": 11.036, "b": 8.22, "c": 17.183, "beta": 103.38}, "sites": [["Cu", "8f", 0.1373, 0.1174, 0.0045], ["Cu", "8f", 0.1432, 0.2356, 0.8131], ["C", "8f", 0.0857, 0.4178, 0.3812], ["C", "8f", 0.0869, 0.2345, 0.3844], ["C", "8f", 0.1907, 0.0673, 0.6599], ["N", "8f", 0.0121, 0.1712, 0.6539], ["N", "8f", 0.0146, 0.1198, 0.582], ["N", "8f", 0.1258, 0.0502, 0.584], ["N", "8f", 0.1222, 0.1416, 0.7042], ["H", "8f", -0.0087, 0.4665, 0.3654], ["H", "8f", 0.0328, 0.1819, 0.3287], ["H", "8f", 0.0452, 0.1958, 0.4331], ["H", "8f", 0.1342, 0.4737, 0.4374], ["H", "8f", 0.1813, 0.1852, 0.3962], ["S", "8f", 0.1562, 0.4954, 0.3022], ["Cl", "8f", 0.2096, 0.3589, 0.0761]], "relaxed_in": "r²SCAN+rVV10", "before_relaxation": {"source": "a measured one from the Crystallography Open Database", "space_group": "C2/c", "cell": {"a": 11.18, "b": 8.444, "c": 17.314, "beta": 103.16}, "sites": [["Cu", "8f", 0.1416, 0.1164, 0.0041], ["Cu", "8f", 0.1492, 0.232, 0.8154], ["C", "8f", 0.089, 0.4152, 0.3792], ["C", "8f", 0.0939, 0.2383, 0.3824], ["C", "8f", 0.1889, 0.066, 0.6607], ["N", "8f", 0.0137, 0.1709, 0.6543], ["N", "8f", 0.015, 0.1149, 0.5836], ["N", "8f", 0.1241, 0.0452, 0.5859], ["N", "8f", 0.1237, 0.1439, 0.704], ["H", "8f", 0.0039, 0.449, 0.3691], ["H", "8f", 0.051, 0.1958, 0.3323], ["H", "8f", 0.0559, 0.2013, 0.4234], ["H", "8f", 0.1309, 0.4574, 0.4303], ["H", "8f", 0.178, 0.2041, 0.3934], ["S", "8f", 0.1593, 0.4955, 0.3027], ["Cl", "8f", 0.2069, 0.3628, 0.0755]]}}, "notes_on_the_results": {"notes": ["DFT reaches this structure both by itself and after a learned potential has taken the relaxation's first steps. No distortion of lower symmetry was looked for, except any that an order of spins or orbitals brings, so the crystal may be unstable against one.", "Through its 2 N and 2 Cl, Cu1 shares an edge with 1 Cu, and corners with 2 Cu (Cu–Cl–Cu 93 to 103°). Through its 2 N, 1 S and 1 Cl, Cu2 shares corners with 2 Cu (Cu–Cl–Cu 93 to 103°). That count leaves out C.", "No moments survive from a start with parallel spins.", "The band gap is indirect, from the zone-boundary point k = (1, 0, 0) to the zone-boundary point k = (0.5, 0.5, 0). The least direct gap lies at the zone-boundary point k = (0.5, 0.5, −0.5). Here k is in the reciprocal axes of the conventional cell."]}, "run_times": {"relaxation_and_ground_state": ["The learned potential PET-MAD, first guess at the structure, which DFT may not use (64 atoms): 31 s on 4 vCPUs (AMD EPYC).", "r²SCAN+rVV10 single point, 3 runs (64 atoms): from 11 s (15 k-points, spin-polarised) to 23 s (64 k-points) on 16 vCPUs (AMD EPYC), summing to 51 s.", "r²SCAN+rVV10 relaxation, 2 runs (64 atoms): 18 s (9 k-points, 8 steps) and 38 s (15 k-points, 12 steps) on 16 vCPUs (AMD EPYC).", "r²SCAN+rVV10 single point with band energies, 2 runs (64 atoms, 15 k-points): 31 s (bands at 58 k-points) and 44 s (bands at 64 k-points) on 16 vCPUs (AMD EPYC).", "Together these used 51 vCPU-minutes."]}}